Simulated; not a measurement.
{"formula": "Cu0.25Ag0.75AlTe2", "space_group": "I-42d", "property": "random alloy", "of": {"alloy": "Cu1-xAgxAlTe2", "x": 0.75}, "method": {"name": "r²SCAN+rVV10 on a special quasirandom cell of 96 atoms, at 0 K and without the entropy of mixing; the gap is HSE06's without spin–orbit coupling, self-consistent on one k-point, plus what a dense mesh adds in the end members, and with degenerate band edges averaged", "program": "The DFT code, and icet 4.0 for the arrangement", "known_error": "In our tests on 14 alloys of tetrahedral semiconductors, the gap (with spin–orbit coupling, where that was calculated) was on average 0.2 eV narrower than the measured one (mostly at low temperature); outside the nitrides the bowing was on average 0.1 eV off, and usually too small; and six alloys' interaction parameters lay on average 0.03 eV from those fitted to phase diagrams, usually above."}, "notes": ["The gap with spin–orbit coupling is HSE06's, less the 0.15 eV that the coupling takes from the end members' gaps in r²SCAN+rVV10, in proportion.", "The distances are means over each shared site's 4 nearest atoms.", "The formation energy is relative to fcc Ag, fcc Cu, fcc Al and trigonal Te.", "Coordinates of k are in the reciprocal axes of the conventional cell."], "values": {"band_gap_eV": 2.12, "band_gap_with_spin_orbit_eV": 1.97, "gap_type": "direct", "valence_top_at": "Γ", "conduction_bottom_at": "Γ", "gaps_to_the_conduction_edge_at_other_points_eV": {"zone-boundary point k = (0.5, 0.5, 0)": 2.52}, "bowing_at_this_x_eV": 0.21, "end_members_gaps_in_this_structure_eV": {"CuAlTe2": 2.27, "AgAlTe2": 2.12}, "mixing_energy_meV_per_atom": 4.5, "interaction_parameter_eV_per_shared_site": 0.096, "formation_energy_eV_per_atom": -0.394, "density_g_per_cm3": 5.35, "volume_Å3_per_atom": 29.4, "volume_above_vegards_law_percent": -0.1, "mean_nearest_neighbour_distances_Å": {"Cu–Te": 2.59, "Ag–Te": 2.77}}, "structure": {"cell": {"a": 6.244, "c": 12.064}, "sites": [[{"Cu": 0.25, "Ag": 0.75}, "4a", 0, 0, 0], ["Al", "4b", 0, 0, 0.5], ["Te", "8d", 0.2632, 0.25, 0.125]], "relaxed_in": "r²SCAN+rVV10", "starting_structure": "one between the relaxed CuAlTe2 and AgAlTe2, both begun in the structure of CuAlTe2, which is a calculated one from the Materials Project"}, "ground_state": {"method": "r²SCAN+rVV10", "program": "dft", "energy_above_hull_meV_per_atom": 4}, "notes_on_the_results": {"notes": ["The structure is the supercell's average, in CuAlTe2's symmetry, and the atoms lie up to 0.19 Å from its sites. A learned potential took the relaxation's first steps, and DFT finished it."]}, "run_times": {"this_property": ["r²SCAN+rVV10 single point, 4 runs (8 atoms): from 4 s (32 k-points) to 13 s (96 k-points) on 4 vCPUs (AMD EPYC), summing to 31 s.", "r²SCAN+rVV10 relaxation (8 atoms, 75 k-points, 5 steps): 21 s on 4 vCPUs (AMD EPYC).", "r²SCAN+rVV10 single point with band energies, 2 runs (8 atoms, 75 k-points): 8 s (bands at 30 k-points) and 10 s (bands at 49 k-points) on 4 vCPUs (AMD EPYC).", "r²SCAN+rVV10+SOC single point with band energies (8 atoms, 32 k-points, bands at 9 k-points): 31 s on 4 vCPUs (AMD EPYC).", "r²SCAN+rVV10+SOC single point with band energies (8 atoms, 32 k-points, with a search for the band edges over many further k-points): 13 s on 16 vCPUs (AMD EPYC).", "The learned potential PET-MAD, first guess at the structure, which DFT may not use (8 atoms): 13 s on 4 vCPUs (AMD EPYC).", "r²SCAN+rVV10 single point, 4 runs (8 atoms): from 9 s (36 k-points, spin-polarised) to 30 s (96 k-points) on 4 vCPUs (Intel Xeon), summing to 72 s.", "r²SCAN+rVV10 relaxation, 2 runs (8 atoms): 11 s (32 k-points, 4 steps) and 27 s (36 k-points, 5 steps) on 4 vCPUs (Intel Xeon).", "r²SCAN+rVV10 relaxation (96 atoms, 2×2×2 k-mesh, 4 steps): 3.2 min on 16 vCPUs (Intel Xeon).", "r²SCAN+rVV10 single point with band energies, 4 runs (8 atoms): from 5 s (36 k-points, bands at 3 k-points) to 18 s (12 k-points, bands at 4 k-points) on 4 vCPUs (Intel Xeon), summing to 54 s.", "r²SCAN+rVV10 single point with band energies (96 atoms, 1 k-point, bands at 3 k-points): 75 s on 16 vCPUs (Intel Xeon).", "The learned potential PET-MAD, relaxations of the shaken end members, with the choice of their supercell (96 atoms): 33 s on 4 vCPUs (Intel Xeon).", "HSE06 single point with band energies, 4 runs (8 atoms, bands at 4 k-points): from 24 s (12 k-points) to 61 s (75 k-points) on 16 vCPUs (Intel Xeon), summing to 2.9 min.", "icet and the learned potential PET-MAD, search for a special quasirandom structure, and its relaxation to start DFT from (96 atoms): 2.0 min on 4 vCPUs (AMD EPYC).", "r²SCAN+rVV10+SOC single point with band energies, 2 runs (8 atoms, 12 k-points, bands at 4 k-points): 50 to 53 s each on 4 vCPUs (Intel Xeon).", "HSE06 single point with unfolded bands (96 atoms, 1 k-point, bands at 2 k-points): 55 min on 32 vCPUs (Intel Xeon).", "Together these used 32 vCPU-hours.", "Of these, the runs added for a random alloy's supercell (methods run: r²SCAN+rVV10, a learned potential, HSE06, r²SCAN+rVV10+SOC) used 32 vCPU-hours.", "A calculation may also rest on runs that weren't added for it.", "Its runs, timed or not, include those on its pure end members."]}}